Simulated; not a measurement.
{"series": "Exchange of hydroxide, oxide or water for HSO₄⁻, and a proton, to give M(V) with 2 × sulfate, at a net charge of 0", "what_changes": "the element M", "about": "These values are gathered from the members' own records, and the series may have further members that aren't given here. A pair of members is compared in the methods that have both. The methods disagree on it if two put it in opposite orders, each by more than any stated margin, and it's otherwise too close to tell if one is within that margin. Signs are counted likewise. A percentage is null where the mean size is within the margin. Agreement between methods doesn't show that they're right.", "quantities": [{"quantity": "log₁₀ K of exchange, with 12 outer waters", "methods_and_checks": ["Single points in def2-TZVPD and SMD water, with any CCSD(T) in a local approximation (DLPNO) and near its basis limit, on B3LYP-D4's structures and vibrations of the lowest forms that a learned potential proposed, at 25 °C. Any CCSD(T) has ωB97M-V's outer waters. All methods share their arrangements, which scatter by about 6 kJ/mol a solute, so small differences between members may be chance. We found too few measured constants of this sort to check it. As a rough guide, this is the check of our binding constants. Against 553 binding constants that were measured, or follow from measured constants, ωB97M-V's values with 12 outer waters were 2.5 powers of ten off on average (50% of their mean size), with a mean error of +1.8.", "The local approximation can err more for a metal's oxo ions than for other species. On seven such reactions it was within 0.04 eV of canonical CCSD(T) for four, and off by 1.0, 2.2 and 2.3 powers of ten for the rest, the last being for HMnO₄'s pKa with no outer waters, which it puts at −2.0 against the canonical −4.3 (about 50% off)."], "members": [{"member": "Nb", "note": "[Nb(SO₄)(OH)₃(H₂O)₂] + HSO₄⁻ + H⁺ ⇌ [NbO(HSO₄)(SO₄)(H₂O)₃] + H₂O.", "ωB97M-V": -4.4, "PBE0-D3(BJ)": -5.9, "r²SCAN-D4": -8.0}, {"member": "Ta", "note": "[Ta(SO₄)(OH)₃(H₂O)₂] + HSO₄⁻ + H⁺ ⇌ [Ta(SO₄)₂(OH)(H₂O)₃] + H₂O.", "ωB97M-V": -3.1, "PBE0-D3(BJ)": -6.5, "r²SCAN-D4": -5.6, "CCSD(T)": -1.1}]}, {"quantity": "log₁₀ K of exchange, with no outer waters", "methods_and_checks": ["Single points in def2-TZVPD and SMD water, with any CCSD(T) in a local approximation (DLPNO) and near its basis limit, on B3LYP-D4's structures and vibrations of the lowest forms that a learned potential proposed, at 25 °C. Each species' form was chosen by ωB97M-V, allowing for outer waters, and so needn't be its lowest without them, or in another method. We found too few measured constants of this sort to check it. As a rough guide, this is the check of our binding constants. Against 553 binding constants that were measured, or follow from measured constants, ωB97M-V's values with no outer waters were 9.3 powers of ten off on average (185% of their mean size), with a mean error of +9.3.", "The local approximation can err more for a metal's oxo ions than for other species. On seven such reactions it was within 0.04 eV of canonical CCSD(T) for four, and off by 1.0, 2.2 and 2.3 powers of ten for the rest, the last being for HMnO₄'s pKa with no outer waters, which it puts at −2.0 against the canonical −4.3 (about 50% off)."], "members": [{"member": "Nb", "note": "[Nb(SO₄)(OH)₃(H₂O)₂] + HSO₄⁻ + H⁺ ⇌ [NbO(HSO₄)(SO₄)(H₂O)₃] + H₂O.", "ωB97M-V": -3.7, "PBE0-D3(BJ)": -2.7, "r²SCAN-D4": -4.5, "LC-ωPBE-D3(BJ)": -1.4}, {"member": "Ta", "note": "[Ta(SO₄)(OH)₃(H₂O)₂] + HSO₄⁻ + H⁺ ⇌ [Ta(SO₄)₂(OH)(H₂O)₃] + H₂O.", "ωB97M-V": -10.4, "PBE0-D3(BJ)": -9.9, "r²SCAN-D4": -9.6, "LC-ωPBE-D3(BJ)": -8.6, "CCSD(T)": -6.7}]}, {"quantity": "the product's shortest bond from the centre to that ligand, in Å", "methods_and_checks": ["B3LYP-D4 in C-PCM water, with no outer waters. Each species' form was chosen by ωB97M-V, allowing for outer waters, and so needn't be its lowest without them, or in another method."], "members": [{"member": "Nb", "note": "In [NbO(HSO₄)(SO₄)(H₂O)₃].", "B3LYP-D4": 2.123}, {"member": "Ta", "note": "In [Ta(SO₄)₂(OH)(H₂O)₃].", "B3LYP-D4": 2.071}]}]}